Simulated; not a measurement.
{"formula": "AlBO3", "space_group": "R-3c", "property": "lattice thermal conductivity", "of": {"temperature_K": 600}, "method": {"name": "the phonons' Boltzmann equation with three-phonon, four-phonon and isotope scattering, and wave-like tunnelling between branches, on forces from r²SCAN", "program": "The DFT code, phono3py 4.13 and FourPhonon 1.3, with our own scripts for the force constants", "known_error": "In our test of r²SCAN near 300 K on 44 crystals that are bonded in three dimensions, it lay typically 13% above single crystals' measured values and 50% above polycrystals', and one in ten was off by a factor of 2."}, "notes": ["The crystal is taken as perfectly ordered, and any mixing of its elements on one kind of site, as in a solid solution, would usually lower the conductivity, and greatly if their masses differ widely.", "The conductivity is a mean over directions, for the perfect lattice as it is at 0 K, whether or not that survives to this temperature.", "The force constants were fitted to the forces in 96 randomly displaced supercells, with Born charges found by perturbation theory with r²SCAN.", "The strongest bonds set the cubic forces' share, which says little of a loosely held atom.", "The carriers' medians are weighted by the heat that each mode carries, and that of the free path needn't be the product of the other two. These medians follow whichever modes still carry the heat, so more scattering can raise them.", "Branches are counted from the lowest at each wavevector.", "The phonons' mesh has 1,089 wavevectors, and a listed mode's share of the heat is that of all its equivalent wavevectors together. The modes nearest Γ also stand for the longer waves that the mesh misses, so their shares, and those of the lowest frequencies, depend on the mesh.", "Tunnelling between branches is in the conductivity, and is left out of the shares of the heat and of the medians.", "The grains' walls are taken to scatter every phonon. The values by axis within one grain have the bulk crystal's tunnelling.", "Wavevectors q are in the reciprocal axes of the conventional cell.", "The remaining notes are on the crystal's structure and ground state.", "The gap in r²SCAN is typically 20 to 30% too narrow, by our tests."], "structure": {"cell": {"a": 4.465, "c": 13.753}, "sites": [["Al", "6b", 0, 0, 0], ["B", "6a", 0, 0, 0.25], ["O", "18e", 0.3085, 0, 0.25]], "relaxed_in": "r²SCAN", "starting_structure": "a measured one from the Crystallography Open Database"}, "values": {"conductivity_W_per_m_K": 19, "conductivity_by_axis_W_per_m_K": {"a": 20, "b": 20, "c": 18}, "isotopically_pure_conductivity_W_per_m_K": 19, "conductivity_in_100_nm_grains_W_per_m_K": 16, "conductivity_by_axis_within_one_100_nm_grain_W_per_m_K": {"a": 16, "b": 16, "c": 14}, "frequency_below_which_heat_is_carried_in_100_nm_grains_cm-1": {"50%": 244, "90%": 416}, "percent_of_heat_by_the_lowest_three_branches_in_100_nm_grains": 62, "lattice_thermal_diffusivity_mm2_per_s": 4.5, "isochoric_heat_capacity_MJ_per_m3_K": 4.29, "heat_carriers": {"median_free_path_nm": 13, "median_speed_km_per_s": 5.7, "median_lifetime_ps": 2.3, "percent_of_heat_capacity_that_carries_half_the_heat": 3.0}, "frequency_below_which_heat_is_carried_cm-1": {"50%": 222, "90%": 401}, "percent_of_heat_by_frequency_cm-1": {"0 to 100": 17, "100 to 150": 13, "150 to 200": 14, "200 to 250": 15, "250 to 300": 12, "300 to 350": 11, "350 to 400": 8, "400 to 450": 4, "450 to 500": 1, "over 500": 4}, "percent_of_heat_by_branch": {"1": 21, "2": 24, "3": 22, "4": 7, "5": 5, "6": 3, "7 to 30": 18}, "modes_that_carry_the_most_heat": [{"branch": 3, "at": "q = (1/11, 0, 0)", "equivalent_wavevectors": 6, "frequency_cm-1": 95, "speed_km_per_s": 12, "lifetime_ps": 8.5, "percent_of_heat": 3.3}, {"branch": 3, "at": "q = (0, 0, 1/3)", "equivalent_wavevectors": 2, "frequency_cm-1": 80, "speed_km_per_s": 9.7, "lifetime_ps": 25, "percent_of_heat": 2.5}, {"branch": 2, "at": "q = (1/11, 0, 0)", "equivalent_wavevectors": 6, "frequency_cm-1": 57, "speed_km_per_s": 7.3, "lifetime_ps": 14, "percent_of_heat": 2.0}, {"branch": 2, "at": "q = (1/11, 0, 1/3)", "equivalent_wavevectors": 6, "frequency_cm-1": 75, "speed_km_per_s": 6.7, "lifetime_ps": 18, "percent_of_heat": 2.0}, {"branch": 3, "at": "q = (0, 1/11, 1/3)", "equivalent_wavevectors": 6, "frequency_cm-1": 112, "speed_km_per_s": 10, "lifetime_ps": 6.8, "percent_of_heat": 1.7}, {"branch": 1, "at": "q = (0, 1/11, 1/3)", "equivalent_wavevectors": 6, "frequency_cm-1": 76, "speed_km_per_s": 6.7, "lifetime_ps": 14, "percent_of_heat": 1.5}, {"branch": 3, "at": "q = (1/11, 0, 1/3)", "equivalent_wavevectors": 6, "frequency_cm-1": 121, "speed_km_per_s": 11, "lifetime_ps": 4.2, "percent_of_heat": 1.2}, {"branch": 3, "at": "q = (1/11, 1/11, 1/3)", "equivalent_wavevectors": 12, "frequency_cm-1": 174, "speed_km_per_s": 11, "lifetime_ps": 2.6, "percent_of_heat": 1.2}], "heat_capacity_weighted_anharmonic_linewidth_percent_of_frequency": 1.4, "cubic_forces_at_classical_thermal_displacements_percent_of_harmonic": 16, "four_phonon_percent_of_heat_carrying_phonons_scattering": 7, "tunnelling_percent_of_conductivity": 5}, "ground_state": {"method": "r²SCAN", "program": "dft", "energy_above_hull_meV_per_atom": 2, "magnetic_order": "none"}, "notes_on_the_results": {"notes": ["The conductivity would be 8% higher without four-phonon scattering, and 2% higher in the relaxation-time approximation.", "Our own correction for the longest sound waves, which phono3py's mesh samples poorly, gives 7% of the conductivity.", "Tunnelling isn't calculated again for the mean values without four-phonon scattering, with one isotope of each element and in grains, but is held at 0.87 W/(m K).", "By the fitted force constants, the lowest optical mode at Γ is 322 cm⁻¹, moving the atoms mostly perpendicular to c, with 85% of its kinetic energy on O and 15% on B; and the lowest mode of the waves that double the cell, at q = (0, 0, 3/2), is 200 cm⁻¹, moving the atoms mostly perpendicular to c, with 59% of its kinetic energy on O, 28% on Al and 13% on B.", "A separate calculation of its harmonic spectrum, by frozen waves, found no imaginary mode at its own wavevectors."]}, "run_times": {"this_property": ["Drawing of randomly displaced supercells: 1 s on 4 vCPUs (AMD EPYC).", "r²SCAN single point, 98 runs: from 7 s (30 atoms, 12 k-points) to 19 s (50 atoms, 12 k-points) on 4 vCPUs (AMD EPYC), summing to 21 min.", "r²SCAN single point, 2 runs (50 atoms, 16 k-points): 8 to 10 s each on 16 vCPUs (AMD EPYC).", "r²SCAN DFPT permittivity and Born charges with their ground state (10 atoms, 100 k-points, further k-points of its own for the field's response): 4 s on 4 vCPUs (AMD EPYC 9R45).", "phono3py and FourPhonon, phonon Boltzmann transport with three-phonon scattering and randomly sampled four-phonon processes, after a fit of force constants to given forces (10 atoms, 1,089 three-phonon q-points): 5.3 min on 16 vCPUs (AMD EPYC).", "Together these used 2.9 vCPU-hours."]}}